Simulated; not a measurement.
{"formula": "BaTa2F12", "space_group": "P1", "property": "electric field gradients and quadrupole couplings", "method": {"name": "r²SCAN", "program": "dft", "known_error": "In our tests on 74 crystals, 83 quadrupole couplings of various elements lay typically 10% from the measured ones, and within 25% four times in five, though small ones can be far off."}, "notes": ["The gradients are for atoms at rest. Vzz is the tensor's principal value of largest size. A coupling is the size of eQVzz/h, for the isotope's tabulated quadrupole moment Q (Stone, IAEA, INDC(NDS)-0833, 2021). A site's number counts its element's sites in the structure's order.", "Spin–orbit coupling is left out, which can move the gradients at and beside Ta. In our tests it moved some heavy elements' by next to nothing, and Bi's in Bi₂Se₃ by over half.", "The remaining notes are on the crystal's structure and ground state.", "The gap of a halide in r²SCAN is typically 25 to 35% too narrow, by our tests.", "With spin–orbit coupling a gap in r²SCAN is usually too narrow, so it needn't be nearer the real one than the gap without."], "caution": "The crystal's structure or ground state is in some doubt; see the notes after the results.", "values": {"sites": {"Ba": {"Vzz_1e21_V_per_m2": 4.58, "asymmetry": 0.18, "Vzz_axis": "at 78° to its shortest bond (to F)", "isotope": "137Ba", "quadrupole_coupling_size_MHz": 26.2, "highest_NQR_line_MHz": 13.2}, "Ta1": {"Vzz_1e21_V_per_m2": 26.3, "asymmetry": 0.21, "isotope": "181Ta", "quadrupole_coupling_size_MHz": 2013, "highest_NQR_line_MHz": 429}, "Ta2": {"Vzz_1e21_V_per_m2": 22.9, "asymmetry": 0.4, "isotope": "181Ta", "quadrupole_coupling_size_MHz": 1754, "highest_NQR_line_MHz": 370}, "F1": {"Vzz_1e21_V_per_m2": 2.95, "asymmetry": 0.16}, "F2": {"Vzz_1e21_V_per_m2": 4.99, "asymmetry": 0.31}, "F3": {"Vzz_1e21_V_per_m2": 6.37, "asymmetry": 0.23}, "F4": {"Vzz_1e21_V_per_m2": 5.65, "asymmetry": 0.46}, "F5": {"Vzz_1e21_V_per_m2": 7.89, "asymmetry": 0.43}, "F6": {"Vzz_1e21_V_per_m2": 6.04, "asymmetry": 0.33}, "F7": {"Vzz_1e21_V_per_m2": 10.6, "asymmetry": 0.17}, "F8": {"Vzz_1e21_V_per_m2": 7.12, "asymmetry": 0.21}, "F9": {"Vzz_1e21_V_per_m2": 3.32, "asymmetry": 0.2}, "F10": {"Vzz_1e21_V_per_m2": 5.95, "asymmetry": 0.37}, "F11": {"Vzz_1e21_V_per_m2": 5.04, "asymmetry": 0.6}, "F12": {"Vzz_1e21_V_per_m2": 7.8, "asymmetry": 0.39}}}, "structure": {"cell": {"a": 5.709, "b": 5.693, "c": 8.737, "alpha": 79, "beta": 85.67, "gamma": 62.99}, "sites": [["Ba", "1a", 0, 0, 0], ["Ta", "1a", 0.36, 0.2672, 0.2193], ["Ta", "1a", 0.3335, 0.4611, 0.6353], ["F", "1a", 0.0033, 0.7026, 0.552], ["F", "1a", 0.1276, 0.1259, 0.3004], ["F", "1a", 0.2295, 0.622, 0.2594], ["F", "1a", 0.1741, 0.2533, 0.7581], ["F", "1a", 0.4461, 1.0127, 0.0739], ["F", "1a", 0.2744, 0.6879, 0.7814], ["F", "1a", 0.3807, 0.239, 0.4725], ["F", "1a", 0.5485, 0.4077, 0.0588], ["F", "1a", 0.5295, 0.6024, 0.5055], ["F", "1a", 0.7087, 0.0223, 0.2817], ["F", "1a", 0.651, 0.1984, 0.7484], ["F", "1a", 1.0733, 0.4689, 0.0595]], "relaxed_in": "r²SCAN", "starting_structure": "a calculated one from the Open Quantum Materials Database"}, "ground_state": {"method": "r²SCAN", "program": "dft", "energy_above_hull_meV_per_atom": 25, "magnetic_order": "none"}, "notes_on_the_results": {"notes": ["The remaining notes are on the crystal's structure and ground state.", "The crystal's relaxation moved far from the starting structure."]}, "run_times": {"this_property": ["r²SCAN single point with electric field gradients (15 atoms, 168 k-points): 15 s on 16 vCPUs (AMD EPYC)."]}}